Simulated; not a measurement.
{"material": "TiN(001) on W₂C(111) (ζ-Fe₂N structure)", "family": "metal films on conducting carbides and nitrides", "design": {"metal": "TiN(001)", "substrate": "W2C(111)"}, "interface": "TiN(001) on W₂C(111) (ζ-Fe₂N structure)", "metal_structure": "rock salt", "model": "A clean film on a clean face, at 0 K. It is strained to a common cell with at least six of its atoms to a layer, and never to a smaller one or a multiple of that, even where the two lattices match, so it usually meets the face at many different sites. The work of adhesion is the work to part them, or twice the metal's surface energy if that is less. The contact angle follows from it by the Young–Dupré equation.", "method": "r²SCAN+rVV10 with PAW at 450 eV, in the DFT code. The learned potential PET-MAD searched for the face's reconstruction and the film's placing, and DFT relaxed the lowest that it found, with the ceramic's lower half held and the film's outer layers rigid. There is no dipole correction. Each material's crystal and surface energy, and an insulator's band edges, were calculated once beforehand, and aren't among this design's timed runs.", "check_against_measurements": {"summary": "The work of adhesion was compared with published wetting, mostly read at second hand (Samsonov 1980, Xiao 1996, Nicholas 1998, Frage 2002, and others). Nearly all is of liquid drops, whose works were divided by 0.78, the median ratio of the liquids' measured tensions to the calculated surface energies. Only six pairs on these crystals were scored, too few for a verdict. Changes between Ag, Cu, Co and Ni on TiN were 0.89 J/m² off, against 1.68 for predicting none. The one change of substrate was 2.7 J/m² off, against a single doubtful angle for Co on ZrN, so the least change is supported only for a change of metal. On TiN and TiC, Ag, Cu, Co and Sn came out 0.5 to 1.2 J/m² too high. Pairs that reacted in the laboratory or were disputed were left out, though some are allowed here, such as Co on TiC. The angle was not scored, and the height is unchecked. Those six are all on the rock salt structure. Two that were found later, Cu on Mo₂C and Ag on Ti₂SnC, were missed by 0.1 and 0.2 J/m². The second was calculated to wet fully, so its value is just twice silver's surface energy. The other structures are unchecked, as are films of Sb, Bi and compounds.", "properties": {"work of adhesion": {"bar": "missed, with an error in a change of 1.30 J/m² where at most 0.45 was allowed, on 4 independent changes where 8 were needed", "least_change_taken_as_resolved": "1.5 J/m²"}}}, "warnings": ["The film is perfectly ordered, and none of its elements is let gather at a face. Its contact angle is only formal."], "work_of_adhesion_J_per_m2": 2.85, "work_to_part_J_per_m2": 2.85, "work_to_part_before_sides_relax_J_per_m2": 3.77, "work_to_part_by_PET_MAD_J_per_m2": 2.11, "given_back_as_sides_relax_J_per_m2": {"film": 0.53, "ceramic": 0.4}, "contact_angle_degrees": 53, "metal_surface_energy_J_per_m2": 1.78, "ceramic_surface_energy_mean_of_both_faces_J_per_m2": 3.06, "first_layer_above_highest_ceramic_atom_angstrom": 1.75, "first_layer_to_nearest_ceramic_atom": {"N–W": {"least_angstrom": 1.98, "mean_angstrom": 2.61, "film_atoms": 16, "film_atoms_near_the_least": 7, "near_means_within_angstrom": 0.35}, "N–C": {"least_angstrom": 2.71, "mean_angstrom": 3.1, "film_atoms": 16, "film_atoms_near_the_least": 8, "near_means_within_angstrom": 0.35}, "Ti–W": {"least_angstrom": 2.55, "mean_angstrom": 2.88, "film_atoms": 16, "film_atoms_near_the_least": 10, "near_means_within_angstrom": 0.35}, "Ti–C": {"least_angstrom": 2.16, "mean_angstrom": 3.17, "film_atoms": 16, "film_atoms_near_the_least": 3, "near_means_within_angstrom": 0.35}}, "in_the_top_angstrom_of_a_cell_of_the_bare_face": "3 W and 3 C", "area_angstrom2": 147.2, "film_principal_strains": [0.0506, -0.0189], "angle_as_laid_between_film_shortest_in_plane_bond_and_face_shortest_repeat_degrees": 17.2, "k_mesh": [4, 1, 1], "crystals": ["W₂C is indexed in Pbcn, with a = 4.710 Å, b = 6.064 Å, c = 5.195 Å, as DFT relaxed it. It started from the Materials Project's entry mp-2034, which PET-MAD relaxed first."], "structure_relaxed_by_PET_MAD": {"cell_angstrom": [[7.013, 0.0, 0.0], [-2.479, 20.99, 0.0], [0.0, 0.0, 27.306]], "elements": ["W", "W", "W", "W", "W", "W", "C", "C", "C", "C", "C", "C", "W", "W", "W", "W", "W", "W", "C", "C", "C", "C", "C", "C", "W", "W", "W", "W", "W", "W", "W", "W", "W", "W", "W", "W", "W", "W", "W", "W", "W", "W", "C", "C", "C", "C", "C", "C", "W", "W", "W", "W", "W", "W", "C", "C", "C", "C", "C", "C", "W", "W", "W", "W", "W", "W", "W", "W", "W", "W", "W", "W", "W", "W", "W", "W", "W", "W", "C", "C", "C", "C", "C", "C", "W", "W", "W", "W", "W", "W", "C", "C", "C", "C", "C", "C", "W", "W", "W", "W", "W", "W", "W", "W", "W", "W", "W", "W", "Ti", "Ti", "Ti", "Ti", "Ti", "Ti", "Ti", "Ti", "Ti", "Ti", "Ti", "Ti", "Ti", "Ti", "Ti", "Ti", "N", "N", "N", "N", "N", "N", "N", "N", "N", "N", "N", "N", "N", "N", "N", "N", "Ti", "Ti", "Ti", "Ti", "Ti", "Ti", "Ti", "Ti", "Ti", "Ti", "Ti", "Ti", "Ti", "Ti", "Ti", "Ti", "N", "N", "N", "N", "N", "N", "N", "N", "N", "N", "N", "N", "N", "N", "N", "N", "Ti", "Ti", "Ti", "Ti", "Ti", "Ti", "Ti", "Ti", "Ti", "Ti", "Ti", "Ti", "Ti", "Ti", "Ti", "Ti", "N", "N", "N", "N", "N", "N", "N", "N", "N", "N", "N", "N", "N", "N", "N", "N", "Ti", "Ti", "Ti", "Ti", "Ti", "Ti", "Ti", "Ti", "Ti", "Ti", "Ti", "Ti", "Ti", "Ti", "Ti", "Ti", "N", "N", "N", "N", "N", "N", "N", "N", "N", "N", "N", "N", "N", "N", "N", "N"], "positions_angstrom": [[0.336, 6.706, 5.623], [4.184, 13.702, 5.623], [1.021, 20.699, 5.623], [2.642, 4.711, 5.773], [-0.522, 11.707, 5.773], [3.327, 18.704, 5.773], [2.204, 1.266, 5.622], [-0.96, 8.263, 5.622], [2.888, 15.26, 5.622], [0.563, 4.571, 5.5], [4.412, 11.567, 5.5], [1.248, 18.564, 5.5], [5.583, 4.457, 6.158], [2.419, 11.454, 6.158], [-0.745, 18.451, 6.158], [0.819, 2.601, 6.373], [4.668, 9.598, 6.373], [1.504, 16.594, 6.373], [4.114, 6.001, 6.308], [0.95, 12.998, 6.308], [-2.213, 19.995, 6.308], [5.733, 2.38, 6.342], [2.569, 9.376, 6.342], [-0.594, 16.373, 6.342], [3.662, 2.369, 6.717], [0.498, 9.366, 6.717], [4.347, 16.362, 6.717], [5.795, 0.372, 6.924], [2.631, 7.369, 6.924], [-0.533, 14.365, 6.924], [1.677, 0.063, 7.44], [5.526, 7.06, 7.44], [2.362, 14.056, 7.44], [0.806, 5.139, 7.73], [4.655, 12.136, 7.73], [1.491, 19.133, 7.73], [3.631, 4.931, 8.267], [0.467, 11.927, 8.267], [4.316, 18.924, 8.267], [5.86, 3.022, 8.517], [2.696, 10.019, 8.517], [-0.468, 17.016, 8.517], [3.779, 2.855, 8.732], [0.615, 9.852, 8.732], [4.464, 16.849, 8.732], [2.195, 6.405, 8.719], [-0.969, 13.402, 8.719], [2.88, 20.398, 8.719], [1.697, 2.727, 8.983], [5.546, 9.723, 8.983], [2.382, 16.72, 8.983], [3.946, 0.824, 9.302], [0.782, 7.821, 9.302], [4.631, 14.818, 9.302], [0.277, 4.201, 9.532], [4.126, 11.198, 9.532], [0.962, 18.195, 9.532], [1.859, 0.703, 9.532], [5.708, 7.7, 9.532], [2.544, 14.696, 9.532], [6.796, 0.561, 9.671], [3.617, 7.544, 9.76], [0.463, 14.551, 9.751], [5.82, 5.627, 10.042], [2.663, 12.644, 10.064], [-0.486, 19.635, 10.041], [1.743, 5.314, 10.566], [-1.43, 12.342, 10.567], [2.437, 19.326, 10.482], [3.888, 3.534, 10.784], [0.748, 10.505, 10.781], [4.668, 17.513, 10.71], [-0.244, 3.148, 11.241], [3.621, 10.167, 11.258], [0.465, 17.162, 11.257], [2.032, 1.277, 11.551], [5.912, 8.236, 11.579], [2.776, 15.308, 11.599], [-0.093, 1.068, 11.618], [3.78, 8.037, 11.747], [0.657, 15.086, 11.771], [-0.142, 3.669, 13.316], [3.811, 10.853, 13.288], [0.744, 17.888, 13.28], [4.82, 0.944, 11.936], [1.669, 7.895, 12.033], [-1.456, 14.978, 11.976], [3.901, 5.973, 12.322], [0.804, 13.028, 12.187], [4.662, 20.038, 12.225], [3.386, 2.356, 12.6], [0.242, 9.363, 12.647], [4.236, 16.456, 12.593], [1.789, 5.933, 12.748], [-1.312, 13.076, 12.711], [2.576, 19.999, 12.583], [-0.303, 5.655, 12.511], [3.586, 12.787, 12.597], [0.494, 19.815, 12.536], [1.946, 3.827, 13.123], [-1.078, 11.023, 13.087], [2.783, 17.945, 12.808], [4.837, 3.436, 13.484], [1.754, 10.482, 13.441], [-1.368, 17.75, 13.422], [0.109, 1.552, 13.588], [4.157, 8.82, 13.621], [0.931, 15.865, 13.727], [9.246, 8.296, 15.522], [6.603, 9.616, 15.436], [3.764, 11.061, 15.428], [7.922, 12.387, 15.34], [5.179, 13.611, 15.421], [2.556, 14.853, 15.582], [6.326, 16.176, 15.679], [3.735, 17.545, 15.539], [8.076, 18.819, 15.378], [5.323, 20.182, 15.273], [2.476, 21.422, 15.441], [6.882, 22.804, 15.419], [4.102, 24.247, 15.594], [1.124, 25.573, 15.55], [5.448, 26.793, 15.516], [5.182, 7.004, 15.48], [7.228, 7.701, 15.501], [4.425, 9.004, 15.592], [8.633, 10.368, 15.48], [5.872, 11.63, 15.325], [3.116, 12.963, 15.455], [7.286, 14.367, 15.372], [4.432, 15.546, 15.546], [1.655, 16.775, 15.569], [5.846, 18.181, 15.466], [3.108, 19.518, 15.522], [7.45, 20.814, 15.376], [4.666, 22.177, 15.536], [1.91, 23.545, 15.426], [6.191, 24.844, 15.426], [3.329, 26.114, 15.544], [2.958, 6.433, 15.562], [2.98, 6.423, 17.631], [7.218, 7.734, 17.616], [4.45, 9.04, 17.586], [8.623, 10.368, 17.549], [5.892, 11.658, 17.559], [3.092, 12.943, 17.608], [7.275, 14.254, 17.568], [4.471, 15.563, 17.648], [1.721, 16.893, 17.583], [5.906, 18.243, 17.583], [3.152, 19.532, 17.592], [7.421, 20.834, 17.553], [4.662, 22.137, 17.549], [1.848, 23.466, 17.541], [6.118, 24.776, 17.6], [3.308, 26.103, 17.622], [9.332, 8.398, 17.591], [6.543, 9.696, 17.545], [3.761, 10.996, 17.556], [7.972, 12.32, 17.517], [5.189, 13.598, 17.535], [2.384, 14.908, 17.608], [6.595, 16.248, 17.652], [3.807, 17.557, 17.595], [8.047, 18.855, 17.529], [5.296, 20.185, 17.52], [2.522, 21.507, 17.53], [6.773, 22.807, 17.526], [3.986, 24.122, 17.622], [1.194, 25.439, 17.604], [5.417, 26.746, 17.577], [5.111, 7.072, 17.58], [9.321, 8.377, 19.693], [6.537, 9.689, 19.693], [3.752, 11.001, 19.693], [7.98, 12.313, 19.693], [5.195, 13.625, 19.693], [2.411, 14.937, 19.693], [6.639, 16.248, 19.693], [3.854, 17.56, 19.693], [8.082, 18.872, 19.693], [5.297, 20.184, 19.693], [2.513, 21.496, 19.693], [6.741, 22.808, 19.693], [3.956, 24.12, 19.693], [1.171, 25.432, 19.693], [5.399, 26.744, 19.693], [5.094, 7.065, 19.693], [7.208, 7.721, 19.694], [4.423, 9.033, 19.694], [8.651, 10.345, 19.694], [5.866, 11.657, 19.694], [3.081, 12.969, 19.694], [7.309, 14.281, 19.694], [4.525, 15.593, 19.694], [1.74, 16.904, 19.694], [5.968, 18.216, 19.694], [3.183, 19.528, 19.694], [7.411, 20.84, 19.694], [4.627, 22.152, 19.694], [1.842, 23.464, 19.694], [6.07, 24.776, 19.694], [3.285, 26.088, 19.694], [2.98, 6.409, 19.694], [2.98, 6.41, 21.806], [7.208, 7.721, 21.806], [4.423, 9.033, 21.806], [8.651, 10.345, 21.806], [5.866, 11.657, 21.806], [3.081, 12.969, 21.806], [7.309, 14.281, 21.806], [4.525, 15.593, 21.806], [1.74, 16.904, 21.806], [5.968, 18.216, 21.806], [3.183, 19.528, 21.806], [7.411, 20.84, 21.806], [4.627, 22.152, 21.806], [1.842, 23.464, 21.806], [6.07, 24.776, 21.806], [3.285, 26.088, 21.806], [9.321, 8.377, 21.806], [6.537, 9.689, 21.806], [3.752, 11.001, 21.806], [7.98, 12.313, 21.806], [5.195, 13.625, 21.806], [2.411, 14.937, 21.806], [6.639, 16.248, 21.806], [3.854, 17.56, 21.806], [8.082, 18.872, 21.806], [5.297, 20.184, 21.806], [2.513, 21.496, 21.806], [6.741, 22.808, 21.806], [3.956, 24.12, 21.806], [1.171, 25.432, 21.806], [5.399, 26.744, 21.806], [5.094, 7.065, 21.806]]}, "structure_relaxed_by_DFT": {"cell_angstrom": [[7.013, 0.0, 0.0], [-2.479, 20.99, 0.0], [0.0, 0.0, 27.306]], "elements": ["W", "W", "W", "W", "W", "W", "C", "C", "C", "C", "C", "C", "W", "W", "W", "W", "W", "W", "C", "C", "C", "C", "C", "C", "W", "W", "W", "W", "W", "W", "W", "W", "W", "W", "W", "W", "W", "W", "W", "W", "W", "W", "C", "C", "C", "C", "C", "C", "W", "W", "W", "W", "W", "W", "C", "C", "C", "C", "C", "C", "W", "W", "W", "W", "W", "W", "W", "W", "W", "W", "W", "W", "W", "W", "W", "W", "W", "W", "C", "C", "C", "C", "C", "C", "W", "W", "W", "W", "W", "W", "C", "C", "C", "C", "C", "C", "W", "W", "W", "W", "W", "W", "W", "W", "W", "W", "W", "W", "Ti", "Ti", "Ti", "Ti", "Ti", "Ti", "Ti", "Ti", "Ti", "Ti", "Ti", "Ti", "Ti", "Ti", "Ti", "Ti", "N", "N", "N", "N", "N", "N", "N", "N", "N", "N", "N", "N", "N", "N", "N", "N", "Ti", "Ti", "Ti", "Ti", "Ti", "Ti", "Ti", "Ti", "Ti", "Ti", "Ti", "Ti", "Ti", "Ti", "Ti", "Ti", "N", "N", "N", "N", "N", "N", "N", "N", "N", "N", "N", "N", "N", "N", "N", "N", "Ti", "Ti", "Ti", "Ti", "Ti", "Ti", "Ti", "Ti", "Ti", "Ti", "Ti", "Ti", "Ti", "Ti", "Ti", "Ti", "N", "N", "N", "N", "N", "N", "N", "N", "N", "N", "N", "N", "N", "N", "N", "N", "Ti", "Ti", "Ti", "Ti", "Ti", "Ti", "Ti", "Ti", "Ti", "Ti", "Ti", "Ti", "Ti", "Ti", "Ti", "Ti", "N", "N", "N", "N", "N", "N", "N", "N", "N", "N", "N", "N", "N", "N", "N", "N"], "positions_angstrom": [[0.336, 6.706, 5.623], [4.184, 13.702, 5.623], [1.021, 20.699, 5.623], [2.642, 4.711, 5.773], [-0.522, 11.707, 5.773], [3.327, 18.704, 5.773], [2.204, 1.266, 5.622], [-0.96, 8.263, 5.622], [2.888, 15.26, 5.622], [0.563, 4.571, 5.5], [4.412, 11.567, 5.5], [1.248, 18.564, 5.5], [5.583, 4.457, 6.158], [2.419, 11.454, 6.158], [-0.745, 18.451, 6.158], [0.819, 2.601, 6.373], [4.668, 9.598, 6.373], [1.504, 16.594, 6.373], [4.114, 6.001, 6.308], [0.95, 12.998, 6.308], [-2.213, 19.995, 6.308], [5.733, 2.38, 6.342], [2.569, 9.376, 6.342], [-0.594, 16.373, 6.342], [3.662, 2.369, 6.717], [0.498, 9.366, 6.717], [4.347, 16.362, 6.717], [5.795, 0.372, 6.924], [2.631, 7.369, 6.924], [-0.533, 14.365, 6.924], [1.677, 0.063, 7.44], [5.526, 7.06, 7.44], [2.362, 14.056, 7.44], [0.806, 5.139, 7.73], [4.655, 12.136, 7.73], [1.491, 19.133, 7.73], [3.631, 4.931, 8.267], [0.467, 11.927, 8.267], [4.316, 18.924, 8.267], [5.86, 3.022, 8.517], [2.696, 10.019, 8.517], [-0.468, 17.016, 8.517], [3.779, 2.855, 8.732], [0.615, 9.852, 8.732], [4.464, 16.849, 8.732], [2.195, 6.405, 8.719], [-0.969, 13.402, 8.719], [2.88, 20.398, 8.719], [1.697, 2.727, 8.983], [5.546, 9.723, 8.983], [2.382, 16.72, 8.983], [3.946, 0.824, 9.302], [0.782, 7.821, 9.302], [4.631, 14.818, 9.302], [0.277, 4.201, 9.532], [4.126, 11.198, 9.532], [0.962, 18.195, 9.532], [1.859, 0.703, 9.532], [5.708, 7.7, 9.532], [2.544, 14.696, 9.532], [6.791, 0.576, 9.665], [3.62, 7.553, 9.743], [0.461, 14.573, 9.748], [5.831, 5.633, 10.064], [2.681, 12.644, 10.085], [-0.482, 19.635, 10.073], [1.743, 5.314, 10.542], [-1.407, 12.338, 10.535], [2.438, 19.327, 10.483], [3.899, 3.563, 10.769], [0.769, 10.542, 10.749], [4.672, 17.531, 10.705], [-0.229, 3.149, 11.238], [3.616, 10.176, 11.252], [0.464, 17.179, 11.257], [2.002, 1.295, 11.524], [5.88, 8.251, 11.564], [2.744, 15.296, 11.602], [-0.105, 1.081, 11.615], [3.761, 8.056, 11.735], [0.638, 15.094, 11.778], [-0.168, 3.683, 13.299], [3.777, 10.86, 13.292], [0.717, 17.905, 13.271], [4.813, 0.991, 11.897], [1.657, 7.926, 11.988], [-1.468, 15.019, 11.963], [3.899, 5.992, 12.309], [0.778, 13.033, 12.235], [4.644, 20.043, 12.25], [3.359, 2.378, 12.573], [0.236, 9.386, 12.612], [4.203, 16.46, 12.617], [1.751, 5.974, 12.716], [-1.356, 13.082, 12.659], [2.546, 20.04, 12.579], [-0.366, 5.677, 12.54], [3.546, 12.787, 12.572], [0.469, 19.836, 12.53], [1.917, 3.847, 13.06], [-1.126, 11.004, 13.044], [2.762, 17.949, 12.814], [4.809, 3.401, 13.511], [1.709, 10.522, 13.441], [-1.389, 17.777, 13.429], [0.122, 1.573, 13.592], [4.158, 8.853, 13.619], [0.911, 15.897, 13.726], [9.184, 8.315, 15.524], [6.54, 9.649, 15.428], [3.833, 11.11, 15.434], [7.836, 12.394, 15.368], [5.172, 13.651, 15.495], [2.554, 14.871, 15.554], [6.304, 16.197, 15.669], [3.708, 17.585, 15.49], [8.06, 18.821, 15.317], [5.341, 20.226, 15.282], [2.458, 21.455, 15.429], [6.809, 22.827, 15.415], [4.139, 24.307, 15.581], [1.065, 25.578, 15.542], [5.419, 26.818, 15.518], [5.208, 7.04, 15.453], [7.189, 7.734, 15.489], [4.368, 9.014, 15.585], [8.619, 10.404, 15.471], [5.868, 11.676, 15.356], [3.114, 12.989, 15.494], [7.287, 14.402, 15.387], [4.412, 15.578, 15.55], [1.631, 16.795, 15.565], [5.833, 18.207, 15.473], [3.094, 19.572, 15.54], [7.431, 20.843, 15.385], [4.634, 22.209, 15.538], [1.891, 23.585, 15.436], [6.179, 24.878, 15.431], [3.303, 26.134, 15.544], [2.926, 6.466, 15.572], [3.025, 6.477, 17.62], [7.155, 7.75, 17.618], [4.397, 9.062, 17.544], [8.642, 10.405, 17.505], [5.867, 11.668, 17.578], [3.034, 12.952, 17.607], [7.317, 14.297, 17.555], [4.428, 15.598, 17.65], [1.693, 16.925, 17.546], [5.91, 18.279, 17.547], [3.114, 19.542, 17.569], [7.409, 20.862, 17.569], [4.624, 22.16, 17.507], [1.866, 23.512, 17.508], [6.097, 24.804, 17.595], [3.245, 26.106, 17.595], [9.287, 8.421, 17.571], [6.52, 9.722, 17.537], [3.748, 11.028, 17.552], [7.945, 12.346, 17.521], [5.175, 13.633, 17.535], [2.375, 14.942, 17.592], [6.571, 16.277, 17.634], [3.796, 17.584, 17.572], [8.022, 18.888, 17.516], [5.272, 20.214, 17.516], [2.493, 21.532, 17.514], [6.75, 22.839, 17.516], [3.97, 24.152, 17.61], [1.163, 25.469, 17.592], [5.395, 26.78, 17.568], [5.092, 7.097, 17.568], [9.298, 8.405, 19.682], [6.514, 9.717, 19.682], [3.729, 11.029, 19.682], [7.957, 12.341, 19.682], [5.172, 13.652, 19.682], [2.388, 14.964, 19.682], [6.616, 16.276, 19.682], [3.831, 17.588, 19.682], [8.059, 18.9, 19.682], [5.274, 20.212, 19.682], [2.49, 21.524, 19.682], [6.718, 22.836, 19.682], [3.933, 24.148, 19.682], [1.148, 25.459, 19.682], [5.376, 26.771, 19.682], [5.07, 7.093, 19.682], [7.184, 7.749, 19.682], [4.4, 9.061, 19.682], [8.628, 10.373, 19.682], [5.843, 11.685, 19.682], [3.058, 12.997, 19.682], [7.286, 14.308, 19.682], [4.502, 15.62, 19.682], [1.717, 16.932, 19.682], [5.945, 18.244, 19.682], [3.16, 19.556, 19.682], [7.388, 20.868, 19.682], [4.604, 22.18, 19.682], [1.819, 23.492, 19.682], [6.047, 24.804, 19.682], [3.262, 26.115, 19.682], [2.956, 6.437, 19.682], [2.956, 6.437, 21.795], [7.184, 7.749, 21.795], [4.4, 9.061, 21.795], [8.628, 10.373, 21.795], [5.843, 11.685, 21.795], [3.058, 12.997, 21.795], [7.286, 14.308, 21.795], [4.502, 15.62, 21.795], [1.717, 16.932, 21.795], [5.945, 18.244, 21.795], [3.16, 19.556, 21.795], [7.388, 20.868, 21.795], [4.604, 22.18, 21.795], [1.819, 23.492, 21.795], [6.047, 24.804, 21.795], [3.262, 26.115, 21.795], [9.298, 8.405, 21.795], [6.514, 9.717, 21.795], [3.729, 11.029, 21.795], [7.957, 12.341, 21.795], [5.172, 13.652, 21.795], [2.388, 14.964, 21.795], [6.616, 16.276, 21.795], [3.831, 17.588, 21.795], [8.059, 18.9, 21.795], [5.274, 20.212, 21.795], [2.49, 21.524, 21.795], [6.718, 22.836, 21.795], [3.933, 24.148, 21.795], [1.148, 25.459, 21.795], [5.376, 26.771, 21.795], [5.07, 7.093, 21.795]]}, "run_times": ["search of a film's placings with PET-MAD (236 atoms): 104 s on 16 vCPUs (Intel Xeon).", "r²SCAN+rVV10 relaxation of a slab, 5 runs (108 to 236 atoms): 58 to 850 s each on 16 vCPUs (AMD EPYC)."]}